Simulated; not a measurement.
{"formula": "CrSbF4", "space_group": "Pmn2_1", "property": "electric field gradients and quadrupole couplings", "method": {"name": "r²SCAN+U (U = 1 eV on Cr)", "program": "dft", "known_error": "In our tests on 74 crystals, none a known magnet or with a U, 83 quadrupole couplings lay typically 10% from the measured ones, but small ones can be far off, and in four salts with nearly degenerate d orbitals Fe's Mössbauer splittings were mostly 1.6 to 3 times too large."}, "notes": ["The gradients are for atoms at rest. Vzz is the tensor's principal value of largest size. A coupling is the size of eQVzz/h, for the isotope's tabulated quadrupole moment Q (Stone, IAEA, INDC(NDS)-0833, 2021). A site's number counts its element's sites in the structure's order.", "Spin–orbit coupling is left out, which can move the gradients at and beside Sb. In our tests it moved some heavy elements' by next to nothing, and Bi's in Bi₂Se₃ by over half.", "The gradients are those of the magnetic state, whose order, uneven filling of the orbitals or slight distortion can give a site a gradient or an asymmetry that the structure's symmetry forbids. Where it makes a site's atoms differ, the largest is given. An NQR line leaves out the hyperfine field of that order, which would split it.", "The remaining notes are on the crystal's structure and ground state.", "In our tests on five chlorides and bromides, the gap in r²SCAN with a U was up to 1.5 eV too narrow. We have tested no fluoride, whose gap may be several eV too narrow.", "r²SCAN+U can choose the wrong magnetic order, or give one to a crystal that really has none."], "caution": "The crystal's structure or ground state is in some doubt; see the notes after the results.", "values": {"sites": {"Cr": {"Vzz_1e21_V_per_m2": -1.78, "asymmetry": 0.37, "isotope": "53Cr", "quadrupole_coupling_size_MHz": 6.46, "highest_NQR_line_MHz": 3.3}, "Sb": {"Vzz_1e21_V_per_m2": -78.8, "asymmetry": 0.36, "Vzz_axis": "at 89° to its shortest bond (to F)", "isotope": "121Sb", "quadrupole_coupling_size_MHz": 1035, "highest_NQR_line_MHz": 303}, "F1": {"Vzz_1e21_V_per_m2": 14.3, "asymmetry": 0.22}, "F2": {"Vzz_1e21_V_per_m2": 11.9, "asymmetry": 0.22}, "F3": {"Vzz_1e21_V_per_m2": 13.4, "asymmetry": 0.05}}}, "structure": {"cell": {"a": 8.06, "b": 3.888, "c": 6.484}, "sites": [["Cr", "2a", 0, 0.0989, 0], ["Sb", "2a", 0, 0.8412, 0.4191], ["F", "2a", 0, 0.1263, 0.676], ["F", "2a", 0, 0.5987, 0.0011], ["F", "4b", 0.2397, 0.0957, 0.9862]], "relaxed_in": "r²SCAN+U (U = 1 eV on Cr)", "starting_structure": "a calculated one from the Alexandria database"}, "ground_state": {"method": "r²SCAN+U", "program": "dft", "energy_above_hull_meV_per_atom": 292, "magnetic_order": "antiferromagnetic"}, "notes_on_the_results": {"notes": ["By Löwdin's projections, Sb's p orbital along the axis of Vzz holds 1.23 electrons, and the two across it 0.43 each on average. These counts move charge from anions to cations, so they compare only between sites with like neighbours, and to about 0.03 electron. In our tests such counts followed large changes of a gradient, but not always those of about 10%.", "The remaining notes are on the crystal's structure and ground state.", "Started from a learned potential's guess instead, DFT relaxes the crystal into another form, with space group Pnnm and 16.69 Å³ per atom, which is 6 meV per atom lower, and which the energy above the hull doesn't count."]}, "run_times": {"this_property": ["r²SCAN+U single point with electric field gradients (24 atoms, 96 k-points, spin-polarised): 65 s on 16 vCPUs (AMD EPYC).", "r²SCAN+U single point (24 atoms, 96 k-points, spin-polarised): 63 s on 16 vCPUs (AMD EPYC).", "Together these used 34 vCPU-minutes."]}}